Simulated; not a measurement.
{"formula": "HgAu2Cl8", "space_group": "C2/c", "property": "Mössbauer parameters", "of": {"nucleus": "197Au"}, "method": {"name": "r²SCAN+rVV10", "program": "dft", "known_error": "Those of linear gold(I) were 11 to 38% too small, and those of square-planar gold(III) up to 1.9 mm/s off, most of all where the measured one is near zero."}, "notes": ["Spin–orbit coupling is left out, which can move the gradients at and beside Hg and Au. In our tests it moved some heavy elements' by next to nothing, and Bi's in Bi₂Se₃ by over half.", "Where the asymmetry is near 1, the signs and Vzz's axis say little.", "The remaining notes are on the crystal's structure and ground state.", "In our tests on compounds of Rh, Ir, Pd, Pt or Au with oxygen or a halogen, the gap in r²SCAN+rVV10 was typically 30 to 50% narrower than HSE06's, which may itself be too wide."], "values": {"sites": {"Au": {"isomer_shift_mm_per_s": null, "quadrupole_splitting_mm_per_s": -0.38, "Vzz_1e21_V_per_m2": -3.22, "asymmetry": 0.9, "Vzz_axis": "at 76° to its shortest bond (to Cl)"}}}, "structure": {"cell": {"a": 17.017, "b": 7.342, "c": 12.266, "beta": 130.73}, "sites": [["Hg", "4e", 0, 0.2682, 0.25], ["Au", "8f", 0.2486, 0.4117, 0.3619], ["Cl", "8f", 0.0977, 0.3088, 0.1465], ["Cl", "8f", 0.1013, 0.0193, 0.9237], ["Cl", "8f", 0.1566, 0.496, 0.4339], ["Cl", "8f", 0.1589, 0.1856, 0.7016]], "relaxed_in": "r²SCAN+rVV10", "starting_structure": "a guess, made by putting other elements into another crystal's structure, and relaxing or resizing it with learned potentials"}, "ground_state": {"method": "r²SCAN+rVV10", "program": "dft", "energy_above_hull_meV_per_atom": 0, "magnetic_order": "none"}, "notes_on_the_results": {"notes": ["The parameters are for atoms at rest. Velocities are for the γ ray of 77.3 keV. The splitting has the sign of eQVzz, for the ground level's tabulated quadrupole moment Q of +547 mb (Stone, IAEA, INDC(NDS)-0833, 2021).", "At Au the isomer shift comes out as +0.45 mm/s.", "By Löwdin's projections in the DFT code, Au's d orbitals hold 9.23 electrons, and dxy + dx²−y² − (dxz + dyz)/2 − dz² is −0.56, with z along the axis of Vzz. These counts move charge from anions to cations, so they compare only between sites with like neighbours, and to about 0.03 electron. A positive imbalance makes Vzz more positive, but uneven p orbitals, which aren't counted, often outweigh it.", "The isomer shift is against a source in Pt, from the density at the nucleus by a straight line that is fitted to the measured shifts of 12 sites. It misses those by nearly a fifth of their range, so the shift isn't given as a value."]}, "run_times": {"this_property": ["r²SCAN+rVV10 single point with electric field gradients (22 atoms, 72 k-points): 53 s on 4 vCPUs (Intel Xeon).", "r²SCAN+rVV10 single point (22 atoms, 72 k-points): 22 s on 16 vCPUs (Intel Xeon).", "Together these used 9.4 vCPU-minutes."]}}